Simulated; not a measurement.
{"series": "A film of polar (Pca2₁) Hf₀.₅Zr₀.₅O₂ (001), 8 cation planes thick, at the polar bulk's lattice, between two like electrodes, with Ta in place of all the outermost cations and 1/2 O added for each outermost cation at the top face", "what_changes": "both electrodes", "about": "These values are gathered from the members' own records, and the series may have further members that aren't given here. A pair of members is compared in the methods that have both. The methods disagree on it if two put it in opposite orders, each by more than any stated margin, and it's otherwise too close to tell if one is within that margin. Signs are counted likewise. A percentage is null where the mean size is within the margin. Agreement between methods doesn't show that they're right.", "quantities": [{"quantity": "the electron barrier at the top electrode, with the polarisation pointing towards it, with HSE06's band edges, in eV", "methods_and_checks": ["Each is a shorted, periodic stack at 0 K, relaxed in r²SCAN+rVV10 in VASP from one domain, with interfaces that the learned potential PET-MAD proposed. The other methods are single points on that structure. The electrodes are strained onto the film, by amounts and in cells that can differ between members. An alloy is one ordered arrangement. A stack with an electrode of pure Fe, Co or Ni has collinear spin, and any other has no spin, even if it's magnetic. A barrier is the distance from the Fermi level to the film's band edge, extrapolated to its outermost cations along the straight line of the electrostatic potential at its middle's atoms, whose slope is the field. In a polar (001) fluorite that line is fitted with a tail from each face, which falls to 31% a plane, so its field is the one that the middle would have without the faces' distortions. The values with HSE06's edges are r²SCAN+rVV10's, moved by HSE06's shift of the edge in the film's bulk, so for one bulk their changes are r²SCAN+rVV10's own. These ideal interfaces miss our marks against measured ones, which are rough, oxidised and full of defects. Our 52 barriers with HSE06's edges are a mean of 0.6 eV (28%) off, counting three that we couldn't calculate as wholly wrong, and their changes between electrodes 0.47 eV (94%), with 71% of signs right. In GaN the Fermi level always came out too near the valence band, by up to 1.2 eV. In our own tests, HSE06 in the whole stack differed from its edges alone by a mean of 0.15 eV, and by up to 0.7 (25%). An electrode twice as thick moved two stacks' barriers by up to 0.07 eV (3%), and Quantum ESPRESSO matched VASP's PBEsol barriers to a mean of 0.01 eV (under 1%). Faces of nearly the same energy can have very different barriers, and the search can miss a lower one. Between HfO₂, Hf₀.₅Zr₀.₅O₂ and ZrO₂ on one electrode, beyond the usual shift between those films, 30% of the barriers differed by over 0.25 eV (14% of their mean), and the worst by 2.5 eV, which can reverse the change on switching. So such a difference may come from the face that was found, and not from the film or electrode."], "members": [{"member": "Mo(110)", "note": "Its cell has 79 Å², with an electrode strained by up to 3%. The film is reconstructed at both faces, which can move a barrier by several tenths of an eV.", "HSE06's edges on r²SCAN+rVV10's line-up": 1.78}, {"member": "Ti-ended TiN(111)", "note": "Its cell has 79 Å², with an electrode strained by up to 1%. The film is reconstructed at both faces, which can move a barrier by several tenths of an eV. It has doubts on spin.", "HSE06's edges on r²SCAN+rVV10's line-up": 1.59}, {"member": "W(110)", "note": "Its cell has 79 Å², with an electrode strained by up to 2%. The film is reconstructed at the face that the polarisation points away from, which can move a barrier by several tenths of an eV.", "HSE06's edges on r²SCAN+rVV10's line-up": 1.73}]}, {"quantity": "the electron barrier at the top electrode, with the polarisation pointing towards it, in eV", "methods_and_checks": ["Each is a shorted, periodic stack at 0 K, relaxed in r²SCAN+rVV10 in VASP from one domain, with interfaces that the learned potential PET-MAD proposed. The other methods are single points on that structure. The electrodes are strained onto the film, by amounts and in cells that can differ between members. An alloy is one ordered arrangement. A stack with an electrode of pure Fe, Co or Ni has collinear spin, and any other has no spin, even if it's magnetic. A barrier is the distance from the Fermi level to the film's band edge, extrapolated to its outermost cations along the straight line of the electrostatic potential at its middle's atoms, whose slope is the field. In a polar (001) fluorite that line is fitted with a tail from each face, which falls to 31% a plane, so its field is the one that the middle would have without the faces' distortions. These ideal interfaces miss our marks against measured ones, which are rough, oxidised and full of defects. Our 52 barriers with HSE06's edges are a mean of 0.6 eV (28%) off, counting three that we couldn't calculate as wholly wrong, and their changes between electrodes 0.47 eV (94%), with 71% of signs right. In GaN the Fermi level always came out too near the valence band, by up to 1.2 eV. In our own tests, HSE06 in the whole stack differed from its edges alone by a mean of 0.15 eV, and by up to 0.7 (25%). An electrode twice as thick moved two stacks' barriers by up to 0.07 eV (3%), and Quantum ESPRESSO matched VASP's PBEsol barriers to a mean of 0.01 eV (under 1%). Faces of nearly the same energy can have very different barriers, and the search can miss a lower one. Between HfO₂, Hf₀.₅Zr₀.₅O₂ and ZrO₂ on one electrode, beyond the usual shift between those films, 30% of the barriers differed by over 0.25 eV (14% of their mean), and the worst by 2.5 eV, which can reverse the change on switching. So such a difference may come from the face that was found, and not from the film or electrode."], "members": [{"member": "Mo(110)", "note": "Its cell has 79 Å², with an electrode strained by up to 3%. The film is reconstructed at both faces, which can move a barrier by several tenths of an eV.", "r²SCAN+rVV10": 1.35, "PBEsol": 1.14, "LDA": 1.11, "RPBE": 1.18, "TASK": 1.67}, {"member": "Ti-ended TiN(111)", "note": "Its cell has 79 Å², with an electrode strained by up to 1%. The film is reconstructed at both faces, which can move a barrier by several tenths of an eV. It has doubts on spin.", "r²SCAN+rVV10": 1.17, "PBEsol": 0.98, "LDA": 0.96, "RPBE": 1.02, "TASK": 1.48}, {"member": "W(110)", "note": "Its cell has 79 Å², with an electrode strained by up to 2%. The film is reconstructed at the face that the polarisation points away from, which can move a barrier by several tenths of an eV.", "r²SCAN+rVV10": 1.3, "PBEsol": 1.1, "LDA": 1.07, "RPBE": 1.13, "TASK": 1.62}], "agreement": {"margin": 0.05, "all methods": {"on_each_member's_sign": {"agree": 3, "disagree": 0}, "on_each_pair's_order": {"agree": 2, "disagree": 0, "too_close_to_tell": 1}}, "PBEsol against r²SCAN+rVV10": {"on_each_member's_sign": {"agree": 3, "disagree": 0}, "on_each_pair's_order": {"agree": 2, "disagree": 0, "too_close_to_tell": 1}, "mean_difference": -0.2, "mean_absolute_difference_as_percent_of_the_mean_size": 15.7, "mean_absolute_difference_in_changes_between_members_as_percent_of_their_mean_size": 11.1}, "LDA against r²SCAN+rVV10": {"on_each_member's_sign": {"agree": 3, "disagree": 0}, "on_each_pair's_order": {"agree": 2, "disagree": 0, "too_close_to_tell": 1}, "mean_difference": -0.227, "mean_absolute_difference_as_percent_of_the_mean_size": 17.8, "mean_absolute_difference_in_changes_between_members_as_percent_of_their_mean_size": 16.7}, "RPBE against r²SCAN+rVV10": {"on_each_member's_sign": {"agree": 3, "disagree": 0}, "on_each_pair's_order": {"agree": 2, "disagree": 0, "too_close_to_tell": 1}, "mean_difference": -0.163, "mean_absolute_difference_as_percent_of_the_mean_size": 12.8, "mean_absolute_difference_in_changes_between_members_as_percent_of_their_mean_size": 11.1}, "TASK against r²SCAN+rVV10": {"on_each_member's_sign": {"agree": 3, "disagree": 0}, "on_each_pair's_order": {"agree": 2, "disagree": 0, "too_close_to_tell": 1}, "mean_difference": 0.317, "mean_absolute_difference_as_percent_of_the_mean_size": 24.9, "mean_absolute_difference_in_changes_between_members_as_percent_of_their_mean_size": 5.6}}}, {"quantity": "the electron barrier at the top electrode, with the polarisation pointing away from it, with HSE06's band edges, in eV", "methods_and_checks": ["Each is a shorted, periodic stack at 0 K, relaxed in r²SCAN+rVV10 in VASP from one domain, with interfaces that the learned potential PET-MAD proposed. The other methods are single points on that structure. The electrodes are strained onto the film, by amounts and in cells that can differ between members. An alloy is one ordered arrangement. A stack with an electrode of pure Fe, Co or Ni has collinear spin, and any other has no spin, even if it's magnetic. A barrier is the distance from the Fermi level to the film's band edge, extrapolated to its outermost cations along the straight line of the electrostatic potential at its middle's atoms, whose slope is the field. In a polar (001) fluorite that line is fitted with a tail from each face, which falls to 31% a plane, so its field is the one that the middle would have without the faces' distortions. The values with HSE06's edges are r²SCAN+rVV10's, moved by HSE06's shift of the edge in the film's bulk, so for one bulk their changes are r²SCAN+rVV10's own. These ideal interfaces miss our marks against measured ones, which are rough, oxidised and full of defects. Our 52 barriers with HSE06's edges are a mean of 0.6 eV (28%) off, counting three that we couldn't calculate as wholly wrong, and their changes between electrodes 0.47 eV (94%), with 71% of signs right. In GaN the Fermi level always came out too near the valence band, by up to 1.2 eV. In our own tests, HSE06 in the whole stack differed from its edges alone by a mean of 0.15 eV, and by up to 0.7 (25%). An electrode twice as thick moved two stacks' barriers by up to 0.07 eV (3%), and Quantum ESPRESSO matched VASP's PBEsol barriers to a mean of 0.01 eV (under 1%). Faces of nearly the same energy can have very different barriers, and the search can miss a lower one. Between HfO₂, Hf₀.₅Zr₀.₅O₂ and ZrO₂ on one electrode, beyond the usual shift between those films, 30% of the barriers differed by over 0.25 eV (14% of their mean), and the worst by 2.5 eV, which can reverse the change on switching. So such a difference may come from the face that was found, and not from the film or electrode."], "members": [{"member": "Mo(110)", "note": "Its cell has 79 Å², with an electrode strained by up to 3%. The film is reconstructed at both faces, which can move a barrier by several tenths of an eV.", "HSE06's edges on r²SCAN+rVV10's line-up": 2.55}, {"member": "Ti-ended TiN(111)", "note": "Its cell has 79 Å², with an electrode strained by up to 1%. The film is reconstructed at both faces, which can move a barrier by several tenths of an eV. It has doubts on spin.", "HSE06's edges on r²SCAN+rVV10's line-up": 1.73}, {"member": "W(110)", "note": "Its cell has 79 Å², with an electrode strained by up to 2%. The film is reconstructed at the face that the polarisation points away from, which can move a barrier by several tenths of an eV.", "HSE06's edges on r²SCAN+rVV10's line-up": 2.46}]}, {"quantity": "the electron barrier at the top electrode, with the polarisation pointing away from it, in eV", "methods_and_checks": ["Each is a shorted, periodic stack at 0 K, relaxed in r²SCAN+rVV10 in VASP from one domain, with interfaces that the learned potential PET-MAD proposed. The other methods are single points on that structure. The electrodes are strained onto the film, by amounts and in cells that can differ between members. An alloy is one ordered arrangement. A stack with an electrode of pure Fe, Co or Ni has collinear spin, and any other has no spin, even if it's magnetic. A barrier is the distance from the Fermi level to the film's band edge, extrapolated to its outermost cations along the straight line of the electrostatic potential at its middle's atoms, whose slope is the field. In a polar (001) fluorite that line is fitted with a tail from each face, which falls to 31% a plane, so its field is the one that the middle would have without the faces' distortions. These ideal interfaces miss our marks against measured ones, which are rough, oxidised and full of defects. Our 52 barriers with HSE06's edges are a mean of 0.6 eV (28%) off, counting three that we couldn't calculate as wholly wrong, and their changes between electrodes 0.47 eV (94%), with 71% of signs right. In GaN the Fermi level always came out too near the valence band, by up to 1.2 eV. In our own tests, HSE06 in the whole stack differed from its edges alone by a mean of 0.15 eV, and by up to 0.7 (25%). An electrode twice as thick moved two stacks' barriers by up to 0.07 eV (3%), and Quantum ESPRESSO matched VASP's PBEsol barriers to a mean of 0.01 eV (under 1%). Faces of nearly the same energy can have very different barriers, and the search can miss a lower one. Between HfO₂, Hf₀.₅Zr₀.₅O₂ and ZrO₂ on one electrode, beyond the usual shift between those films, 30% of the barriers differed by over 0.25 eV (14% of their mean), and the worst by 2.5 eV, which can reverse the change on switching. So such a difference may come from the face that was found, and not from the film or electrode."], "members": [{"member": "Mo(110)", "note": "Its cell has 79 Å², with an electrode strained by up to 3%. The film is reconstructed at both faces, which can move a barrier by several tenths of an eV.", "r²SCAN+rVV10": 2.13, "PBEsol": 1.84, "LDA": 1.81, "RPBE": 1.9, "TASK": 2.49}, {"member": "Ti-ended TiN(111)", "note": "Its cell has 79 Å², with an electrode strained by up to 1%. The film is reconstructed at both faces, which can move a barrier by several tenths of an eV. It has doubts on spin.", "r²SCAN+rVV10": 1.31, "PBEsol": 1.13, "LDA": 1.12, "RPBE": 1.16, "TASK": 1.57}, {"member": "W(110)", "note": "Its cell has 79 Å², with an electrode strained by up to 2%. The film is reconstructed at the face that the polarisation points away from, which can move a barrier by several tenths of an eV.", "r²SCAN+rVV10": 2.04, "PBEsol": 1.75, "LDA": 1.72, "RPBE": 1.8, "TASK": 2.41}], "agreement": {"margin": 0.05, "all methods": {"on_each_member's_sign": {"agree": 3, "disagree": 0}, "on_each_pair's_order": {"agree": 3, "disagree": 0}}, "PBEsol against r²SCAN+rVV10": {"on_each_member's_sign": {"agree": 3, "disagree": 0}, "on_each_pair's_order": {"agree": 3, "disagree": 0}, "mean_difference": -0.253, "mean_absolute_difference_as_percent_of_the_mean_size": 13.9, "mean_absolute_difference_in_changes_between_members_as_percent_of_their_mean_size": 13.4}, "LDA against r²SCAN+rVV10": {"on_each_member's_sign": {"agree": 3, "disagree": 0}, "on_each_pair's_order": {"agree": 3, "disagree": 0}, "mean_difference": -0.277, "mean_absolute_difference_as_percent_of_the_mean_size": 15.1, "mean_absolute_difference_in_changes_between_members_as_percent_of_their_mean_size": 15.9}, "RPBE against r²SCAN+rVV10": {"on_each_member's_sign": {"agree": 3, "disagree": 0}, "on_each_pair's_order": {"agree": 3, "disagree": 0}, "mean_difference": -0.207, "mean_absolute_difference_as_percent_of_the_mean_size": 11.3, "mean_absolute_difference_in_changes_between_members_as_percent_of_their_mean_size": 11.0}, "TASK against r²SCAN+rVV10": {"on_each_member's_sign": {"agree": 3, "disagree": 0}, "on_each_pair's_order": {"agree": 3, "disagree": 0}, "mean_difference": 0.33, "mean_absolute_difference_as_percent_of_the_mean_size": 18.1, "mean_absolute_difference_in_changes_between_members_as_percent_of_their_mean_size": 13.4}}}, {"quantity": "the upward polarisation in the film's middle, as a share of the bulk's at the same strain, after relaxing from the upward state", "methods_and_checks": ["Each is a shorted, periodic stack at 0 K, relaxed in r²SCAN+rVV10 in VASP from one domain, with interfaces that the learned potential PET-MAD proposed. The other methods are single points on that structure. The electrodes are strained onto the film, by amounts and in cells that can differ between members. An alloy is one ordered arrangement. A stack with an electrode of pure Fe, Co or Ni has collinear spin, and any other has no spin, even if it's magnetic. The barriers' changes on switching also miss our mark. Eight are a mean of 0.7 eV (130%) from measured ones, which is worse than guessing no change. SrRuO₃'s screening length on BaTiO₃ is 2.1 and 3.4 times two measured ones. An electrode twice as thick moved two stacks' changes by 0.05 eV (14 and 10%). Faces of nearly the same energy can have very different barriers, and the search can miss a lower one. Between HfO₂, Hf₀.₅Zr₀.₅O₂ and ZrO₂ on one electrode, beyond the usual shift between those films, 30% of the barriers differed by over 0.25 eV (14% of their mean), and the worst by 2.5 eV, which can reverse the change on switching. So such a difference may come from the face that was found, and not from the film or electrode."], "members": [{"member": "Mo(110)", "note": "Its cell has 79 Å², with an electrode strained by up to 3%. The film is reconstructed at both faces, which can move a barrier by several tenths of an eV.", "r²SCAN+rVV10": 0.96}, {"member": "Ti-ended TiN(111)", "note": "Its cell has 79 Å², with an electrode strained by up to 1%. The film is reconstructed at both faces, which can move a barrier by several tenths of an eV. It has doubts on spin.", "r²SCAN+rVV10": 1.03}, {"member": "W(110)", "note": "Its cell has 79 Å², with an electrode strained by up to 2%. The film is reconstructed at the face that the polarisation points away from, which can move a barrier by several tenths of an eV.", "r²SCAN+rVV10": 0.96}]}, {"quantity": "the downward polarisation in the film's middle, as a share of the bulk's at the same strain, after relaxing from the downward state", "methods_and_checks": ["Each is a shorted, periodic stack at 0 K, relaxed in r²SCAN+rVV10 in VASP from one domain, with interfaces that the learned potential PET-MAD proposed. The other methods are single points on that structure. The electrodes are strained onto the film, by amounts and in cells that can differ between members. An alloy is one ordered arrangement. A stack with an electrode of pure Fe, Co or Ni has collinear spin, and any other has no spin, even if it's magnetic. The barriers' changes on switching also miss our mark. Eight are a mean of 0.7 eV (130%) from measured ones, which is worse than guessing no change. SrRuO₃'s screening length on BaTiO₃ is 2.1 and 3.4 times two measured ones. An electrode twice as thick moved two stacks' changes by 0.05 eV (14 and 10%). Faces of nearly the same energy can have very different barriers, and the search can miss a lower one. Between HfO₂, Hf₀.₅Zr₀.₅O₂ and ZrO₂ on one electrode, beyond the usual shift between those films, 30% of the barriers differed by over 0.25 eV (14% of their mean), and the worst by 2.5 eV, which can reverse the change on switching. So such a difference may come from the face that was found, and not from the film or electrode."], "members": [{"member": "Mo(110)", "note": "Its cell has 79 Å², with an electrode strained by up to 3%. The film is reconstructed at both faces, which can move a barrier by several tenths of an eV.", "r²SCAN+rVV10": 0.89}, {"member": "Ti-ended TiN(111)", "note": "Its cell has 79 Å², with an electrode strained by up to 1%. The film is reconstructed at both faces, which can move a barrier by several tenths of an eV. It has doubts on spin.", "r²SCAN+rVV10": 0.83}, {"member": "W(110)", "note": "Its cell has 79 Å², with an electrode strained by up to 2%. The film is reconstructed at the face that the polarisation points away from, which can move a barrier by several tenths of an eV.", "r²SCAN+rVV10": 1.0}]}, {"quantity": "the top electrode's electron barrier with the polarisation pointing away from it, less that with it pointing towards it, in eV", "methods_and_checks": ["Each is a shorted, periodic stack at 0 K, relaxed in r²SCAN+rVV10 in VASP from one domain, with interfaces that the learned potential PET-MAD proposed. The other methods are single points on that structure. The electrodes are strained onto the film, by amounts and in cells that can differ between members. An alloy is one ordered arrangement. A stack with an electrode of pure Fe, Co or Ni has collinear spin, and any other has no spin, even if it's magnetic. A barrier is the distance from the Fermi level to the film's band edge, extrapolated to its outermost cations along the straight line of the electrostatic potential at its middle's atoms, whose slope is the field. In a polar (001) fluorite that line is fitted with a tail from each face, which falls to 31% a plane, so its field is the one that the middle would have without the faces' distortions. A cubic electrode on a perovskite starts from one registry in both polarities, and otherwise each polarity has its own lowest interfaces. A change in their bonding can outweigh the imperfect screening, and reverse the sign. The barriers' changes on switching also miss our mark. Eight are a mean of 0.7 eV (130%) from measured ones, which is worse than guessing no change. SrRuO₃'s screening length on BaTiO₃ is 2.1 and 3.4 times two measured ones. An electrode twice as thick moved two stacks' changes by 0.05 eV (14 and 10%). Faces of nearly the same energy can have very different barriers, and the search can miss a lower one. Between HfO₂, Hf₀.₅Zr₀.₅O₂ and ZrO₂ on one electrode, beyond the usual shift between those films, 30% of the barriers differed by over 0.25 eV (14% of their mean), and the worst by 2.5 eV, which can reverse the change on switching. So such a difference may come from the face that was found, and not from the film or electrode."], "members": [{"member": "Mo(110)", "note": "Its cell has 79 Å², with an electrode strained by up to 3%. The film is reconstructed at both faces, which can move a barrier by several tenths of an eV.", "r²SCAN+rVV10": 0.77, "PBEsol": 0.7, "LDA": 0.69, "RPBE": 0.72, "TASK": 0.81}, {"member": "Ti-ended TiN(111)", "note": "Its cell has 79 Å², with an electrode strained by up to 1%. The film is reconstructed at both faces, which can move a barrier by several tenths of an eV. It has doubts on spin.", "r²SCAN+rVV10": 0.14, "PBEsol": 0.16, "LDA": 0.16, "RPBE": 0.15, "TASK": 0.09}, {"member": "W(110)", "note": "Its cell has 79 Å², with an electrode strained by up to 2%. The film is reconstructed at the face that the polarisation points away from, which can move a barrier by several tenths of an eV.", "r²SCAN+rVV10": 0.74, "PBEsol": 0.66, "LDA": 0.65, "RPBE": 0.67, "TASK": 0.8}], "agreement": {"margin": 0.05, "all methods": {"on_each_member's_sign": {"agree": 3, "disagree": 0}, "on_each_pair's_order": {"agree": 2, "disagree": 0, "too_close_to_tell": 1}}, "PBEsol against r²SCAN+rVV10": {"on_each_member's_sign": {"agree": 3, "disagree": 0}, "on_each_pair's_order": {"agree": 2, "disagree": 0, "too_close_to_tell": 1}, "mean_difference": -0.0433, "mean_absolute_difference_as_percent_of_the_mean_size": 10.3, "mean_absolute_difference_in_changes_between_members_as_percent_of_their_mean_size": 15.9}, "LDA against r²SCAN+rVV10": {"on_each_member's_sign": {"agree": 3, "disagree": 0}, "on_each_pair's_order": {"agree": 2, "disagree": 0, "too_close_to_tell": 1}, "mean_difference": -0.05, "mean_absolute_difference_as_percent_of_the_mean_size": 11.5, "mean_absolute_difference_in_changes_between_members_as_percent_of_their_mean_size": 17.5}, "RPBE against r²SCAN+rVV10": {"on_each_member's_sign": {"agree": 3, "disagree": 0}, "on_each_pair's_order": {"agree": 2, "disagree": 0, "too_close_to_tell": 1}, "mean_difference": -0.0367, "mean_absolute_difference_as_percent_of_the_mean_size": 7.9, "mean_absolute_difference_in_changes_between_members_as_percent_of_their_mean_size": 12.7}, "TASK against r²SCAN+rVV10": {"on_each_member's_sign": {"agree": 3, "disagree": 0}, "on_each_pair's_order": {"agree": 2, "disagree": 0, "too_close_to_tell": 1}, "mean_difference": 0.0167, "mean_absolute_difference_as_percent_of_the_mean_size": 9.1, "mean_absolute_difference_in_changes_between_members_as_percent_of_their_mean_size": 17.5}}}, {"quantity": "the top electrode's effective screening length, in Å", "methods_and_checks": ["Each is a shorted, periodic stack at 0 K, relaxed in r²SCAN+rVV10 in VASP from one domain, with interfaces that the learned potential PET-MAD proposed. The other methods are single points on that structure. The electrodes are strained onto the film, by amounts and in cells that can differ between members. An alloy is one ordered arrangement. A stack with an electrode of pure Fe, Co or Ni has collinear spin, and any other has no spin, even if it's magnetic. A barrier is the distance from the Fermi level to the film's band edge, extrapolated to its outermost cations along the straight line of the electrostatic potential at its middle's atoms, whose slope is the field. In a polar (001) fluorite that line is fitted with a tail from each face, which falls to 31% a plane, so its field is the one that the middle would have without the faces' distortions. The effective screening length is ε₀ times the barrier's change on switching, over the displacement field's. A cubic electrode on a perovskite starts from one registry in both polarities, and otherwise each polarity has its own lowest interfaces. A change in their bonding can outweigh the imperfect screening, and reverse the sign. The barriers' changes on switching also miss our mark. Eight are a mean of 0.7 eV (130%) from measured ones, which is worse than guessing no change. SrRuO₃'s screening length on BaTiO₃ is 2.1 and 3.4 times two measured ones. An electrode twice as thick moved two stacks' changes by 0.05 eV (14 and 10%). Faces of nearly the same energy can have very different barriers, and the search can miss a lower one. Between HfO₂, Hf₀.₅Zr₀.₅O₂ and ZrO₂ on one electrode, beyond the usual shift between those films, 30% of the barriers differed by over 0.25 eV (14% of their mean), and the worst by 2.5 eV, which can reverse the change on switching. So such a difference may come from the face that was found, and not from the film or electrode."], "members": [{"member": "Mo(110)", "note": "Its cell has 79 Å², with an electrode strained by up to 3%. The film is reconstructed at both faces, which can move a barrier by several tenths of an eV.", "r²SCAN+rVV10": 0.069}, {"member": "Ti-ended TiN(111)", "note": "Its cell has 79 Å², with an electrode strained by up to 1%. The film is reconstructed at both faces, which can move a barrier by several tenths of an eV. It has doubts on spin.", "r²SCAN+rVV10": 0.012}, {"member": "W(110)", "note": "Its cell has 79 Å², with an electrode strained by up to 2%. The film is reconstructed at the face that the polarisation points away from, which can move a barrier by several tenths of an eV.", "r²SCAN+rVV10": 0.061}]}, {"quantity": "the built-in voltage, as the top's electron barrier less the bottom's at no displacement field, in V", "methods_and_checks": ["Each is a shorted, periodic stack at 0 K, relaxed in r²SCAN+rVV10 in VASP from one domain, with interfaces that the learned potential PET-MAD proposed. The other methods are single points on that structure. The electrodes are strained onto the film, by amounts and in cells that can differ between members. An alloy is one ordered arrangement. A stack with an electrode of pure Fe, Co or Ni has collinear spin, and any other has no spin, even if it's magnetic. A barrier is the distance from the Fermi level to the film's band edge, extrapolated to its outermost cations along the straight line of the electrostatic potential at its middle's atoms, whose slope is the field. In a polar (001) fluorite that line is fitted with a tail from each face, which falls to 31% a plane, so its field is the one that the middle would have without the faces' distortions. The four built-in voltages that we checked against measurements were a mean of 1.3 V (about 190%) off, and two had the wrong sign. Faces of nearly the same energy can have very different barriers, and the search can miss a lower one. Between HfO₂, Hf₀.₅Zr₀.₅O₂ and ZrO₂ on one electrode, beyond the usual shift between those films, 30% of the barriers differed by over 0.25 eV (14% of their mean), and the worst by 2.5 eV, which can reverse the change on switching. So such a difference may come from the face that was found, and not from the film or electrode."], "members": [{"member": "Mo(110)", "note": "Its cell has 79 Å², with an electrode strained by up to 3%. The film is reconstructed at both faces, which can move a barrier by several tenths of an eV.", "r²SCAN+rVV10": 0.23, "PBEsol": 0.23, "LDA": 0.26, "RPBE": 0.21, "TASK": 0.26}, {"member": "Ti-ended TiN(111)", "note": "Its cell has 79 Å², with an electrode strained by up to 1%. The film is reconstructed at both faces, which can move a barrier by several tenths of an eV. It has doubts on spin.", "r²SCAN+rVV10": 0.64, "PBEsol": 0.58, "LDA": 0.59, "RPBE": 0.58, "TASK": 0.74}, {"member": "W(110)", "note": "Its cell has 79 Å², with an electrode strained by up to 2%. The film is reconstructed at the face that the polarisation points away from, which can move a barrier by several tenths of an eV.", "r²SCAN+rVV10": -0.1, "PBEsol": -0.08, "LDA": -0.05, "RPBE": -0.1, "TASK": -0.09}], "agreement": {"margin": 0.05, "all methods": {"on_each_member's_sign": {"agree": 2, "disagree": 0, "too_close_to_tell": 1}, "on_each_pair's_order": {"agree": 3, "disagree": 0}}, "PBEsol against r²SCAN+rVV10": {"on_each_member's_sign": {"agree": 3, "disagree": 0}, "on_each_pair's_order": {"agree": 3, "disagree": 0}, "mean_difference": -0.0133, "mean_absolute_difference_as_percent_of_the_mean_size": 8.2, "mean_absolute_difference_in_changes_between_members_as_percent_of_their_mean_size": 10.8}, "LDA against r²SCAN+rVV10": {"on_each_member's_sign": {"agree": 2, "disagree": 0, "too_close_to_tell": 1}, "on_each_pair's_order": {"agree": 3, "disagree": 0}, "mean_difference": 0.01, "mean_absolute_difference_as_percent_of_the_mean_size": 13.4, "mean_absolute_difference_in_changes_between_members_as_percent_of_their_mean_size": 13.5}, "RPBE against r²SCAN+rVV10": {"on_each_member's_sign": {"agree": 3, "disagree": 0}, "on_each_pair's_order": {"agree": 3, "disagree": 0}, "mean_difference": -0.0267, "mean_absolute_difference_as_percent_of_the_mean_size": 8.2, "mean_absolute_difference_in_changes_between_members_as_percent_of_their_mean_size": 8.1}, "TASK against r²SCAN+rVV10": {"on_each_member's_sign": {"agree": 3, "disagree": 0}, "on_each_pair's_order": {"agree": 3, "disagree": 0}, "mean_difference": 0.0467, "mean_absolute_difference_as_percent_of_the_mean_size": 14.4, "mean_absolute_difference_in_changes_between_members_as_percent_of_their_mean_size": 12.2}}}, {"quantity": "the energy polarised upwards less downwards, in J/m²", "methods_and_checks": ["Each is a shorted, periodic stack at 0 K, relaxed in r²SCAN+rVV10 in VASP from one domain, with interfaces that the learned potential PET-MAD proposed. The other methods are single points on that structure. The electrodes are strained onto the film, by amounts and in cells that can differ between members. An alloy is one ordered arrangement. A stack with an electrode of pure Fe, Co or Ni has collinear spin, and any other has no spin, even if it's magnetic. These energies have no measured values to be checked against. Faces of nearly the same energy can have very different barriers, and the search can miss a lower one. Between HfO₂, Hf₀.₅Zr₀.₅O₂ and ZrO₂ on one electrode, beyond the usual shift between those films, 30% of the barriers differed by over 0.25 eV (14% of their mean), and the worst by 2.5 eV, which can reverse the change on switching. So such a difference may come from the face that was found, and not from the film or electrode."], "members": [{"member": "Mo(110)", "note": "Its cell has 79 Å², with an electrode strained by up to 3%. The film is reconstructed at both faces, which can move a barrier by several tenths of an eV.", "r²SCAN+rVV10": -0.48, "PBEsol": -0.44, "LDA": -0.5, "RPBE": -0.28}, {"member": "Ti-ended TiN(111)", "note": "Its cell has 79 Å², with an electrode strained by up to 1%. The film is reconstructed at both faces, which can move a barrier by several tenths of an eV. It has doubts on spin.", "r²SCAN+rVV10": -0.55, "PBEsol": -0.4, "LDA": -0.35, "RPBE": -0.45}, {"member": "W(110)", "note": "Its cell has 79 Å², with an electrode strained by up to 2%. The film is reconstructed at the face that the polarisation points away from, which can move a barrier by several tenths of an eV.", "r²SCAN+rVV10": -0.38, "PBEsol": -0.35, "LDA": -0.42, "RPBE": -0.16}], "agreement": {"margin": 0.03, "all methods": {"on_each_member's_sign": {"agree": 3, "disagree": 0}, "on_each_pair's_order": {"agree": 1, "disagree": 2}}, "PBEsol against r²SCAN+rVV10": {"on_each_member's_sign": {"agree": 3, "disagree": 0}, "on_each_pair's_order": {"agree": 2, "disagree": 1}, "mean_difference": 0.0733, "mean_absolute_difference_as_percent_of_the_mean_size": 15.6, "mean_absolute_difference_in_changes_between_members_as_percent_of_their_mean_size": 70.6}, "LDA against r²SCAN+rVV10": {"on_each_member's_sign": {"agree": 3, "disagree": 0}, "on_each_pair's_order": {"agree": 1, "disagree": 2}, "mean_difference": 0.0467, "mean_absolute_difference_as_percent_of_the_mean_size": 18.4, "mean_absolute_difference_in_changes_between_members_as_percent_of_their_mean_size": 141.2}, "RPBE against r²SCAN+rVV10": {"on_each_member's_sign": {"agree": 3, "disagree": 0}, "on_each_pair's_order": {"agree": 3, "disagree": 0}, "mean_difference": 0.173, "mean_absolute_difference_as_percent_of_the_mean_size": 36.9, "mean_absolute_difference_in_changes_between_members_as_percent_of_their_mean_size": 70.6}}}]}